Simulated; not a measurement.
{"formula": "MgAlB14", "space_group": "Imma", "property": "optical response and colour of a metal", "method": {"name": "r²SCAN", "program": "dft", "known_error": "In our tests on 21 metals, its reflectance near 633 nm missed the measured one by 4 percentage points in the median, but by 19 to 28 in copper, TiN and AuAl₂, and in an earlier test by 38 in VN."}, "notes": ["The spectrum is that of independent particles, without local fields or spin–orbit coupling. The free electrons' damping isn't calculated, but taken as 0.1 eV. The transitions between bands are smeared by 0.1 eV, and their lifetimes, which would smooth peaks and dips, are left out.", "A reflectance is a flat surface's at normal incidence, and the colour is that of its mirror reflection in daylight. They and ε are means over polarisations. The film is free-standing and has that mean ε, and the sunlight is AM1.5G. The sphere is far smaller than the wavelength, and a value for a range is a mean over photon energy.", "The lowest plasmon is taken as the first energy at which ε₁ rises through zero with an ε₂ under 2, or under 5 if that zero is sharp."], "structure": {"cell": {"a": 5.9, "b": 10.323, "c": 8.099}, "sites": [["Mg", "4e", 0, 0.25, 0.6519], ["Al", "4c", 0.25, 0.25, 0.25], ["B", "8h", 0, 0.0877, 0.1711], ["B", "8h", 0, 0.1491, 0.3827], ["B", "8h", 0, 0.1669, 0.9679], ["B", "16j", 0.1604, 0.0631, 0.8364], ["B", "16j", 0.2461, 0.0808, 0.0465]], "relaxed_in": "r²SCAN", "starting_structure": "a calculated one from the Alexandria database"}, "values": {"unscreened_plasma_energy_of_free_electrons_eV": 2.75, "least_unscreened_plasma_energy_over_polarisations_eV": 2.19, "polarisation_of_plasmon_and_onset": "along b", "lowest_plasmon_eV": null, "interband_onset_eV": null, "reflectance_percent": {"450 nm": 28, "550 nm": 22, "633 nm": 21, "650 nm": 21}, "permittivity_at_633_nm": {"ε1": 6.4, "ε2": 2.6}, "interband_ε2": {"0.5 eV": 11, "0.75 eV": 5.8, "1 eV": 5.0, "1.25 eV": 4.8, "1.5 eV": 3.4, "2 eV": 2.4, "3 eV": 3.0, "5 eV": 8.9}, "colour_CIELAB": {"L*": 55, "a*": 1, "b*": -8, "C*": 8}, "sunlight_absorbed_by_an_opaque_piece_percent": 70, "daylight_through_a_10_nm_film_percent": 73, "width_of_hyperbolic_range_eV": 0.21, "absorption_of_a_small_sphere_in_water_um2_per_um3": {"400 to 700 nm": 4.3, "700 to 1350 nm": 9.8}, "mean_interband_ε2_from_800_to_2500_nm": 5.5}, "ground_state": {"method": "r²SCAN", "program": "dft", "energy_above_hull_meV_per_atom": 28, "magnetic_order": "none"}, "notes_on_the_results": {"notes": ["The free electrons' plasma energy is 2.75 eV (2.2 along a, 3.5 along b and 2.4 along c). The plasmon is given for light polarised along b, where the crystal conducts best. That polarisation's ε₁ first rises through zero at 1.43 eV, but with an ε₂ of 3.3 that is too damped to count as a plasmon. With such a loss a zero counts only if its width is under a fifth of its energy, and this one's width is 0.55 eV. That polarisation has no plasmon up to 17 eV.", "Up to 8 eV, the mean ε₂ of the transitions between bands has a local peak of 16 at 6.6 eV. For light polarised along b, the ε₂ of the transitions between bands is already over 1 at 0.3 eV, the lowest energy that is looked at, so no onset is given.", "At 633 nm, by axis, ε is 7.9 + 1.4i along a, 4.5 + 1.9i along b and 6.8 + 4.6i along c. Depending on the polarisation, it reflects 23% along a, 15% along b and 25% along c, a contrast of 10 points.", "Between 0.5 and 5 eV, a small sphere of it in water absorbs with its most prominent peak at 1.27 eV, where its cross-section for each volume is 15 μm² per μm³ and ε is −2.4 + 4.1i for the polarisation that absorbs most. The sphere's plasmon needs ε₁ near −3.5 and a small ε₂.", "From 0.91 eV to 1.12 eV the crystal is hyperbolic: ε₁ is negative for one polarisation and positive for another, and in both larger in size than ε₂. The loss matters least at 0.94 eV, where ε is 4.2 + 3.4i along a, −9.9 + 8.1i along b and 4.7 + 5.6i along c. Its lower end is set by the positive ε₁, and just beyond it ε is 3.2 + 3.4i along a. Its upper end is set by the negative ε₁, and just beyond it ε is −5.4 + 5.5i along b.", "The remaining notes are on the crystal's structure and ground state.", "The ground state's Fermi level lies about 1.4 eV above a gap of about 1.0 eV, with 2 electrons between them for every 32 atoms."]}, "run_times": {"this_property": ["r²SCAN single point with independent-particle optics (32 atoms, 288 k-points, 91 empty bands): 9.7 min on 16 vCPUs (AMD EPYC)."]}}